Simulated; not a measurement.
{"formula": "Rb2HgGeBr6", "space_group": "R-3", "property": "band gap", "method": {"name": "HSE06, without phonons or spin–orbit coupling, but for the values that name the coupling", "program": "dft", "known_error": "In our tests on 31 oxides and halides of Zn, Cd, Ga, In, Ge, Sn or Sb, HSE06's gap was nearly always narrower than the measured one, by 0.55 eV on average."}, "notes": ["HSE06's band edges were sought on its k-mesh, at points where the ground state's bands lie at or near their edges, and where its own levels pointed to a narrower gap. So a place that symmetry doesn't fix is usually taken from those bands, and is only rough.", "The change that spin–orbit coupling makes to the gap is from HSE06 made self-consistent with it.", "Coordinates of k are in the reciprocal axes of the conventional cell."], "values": {"band_gap_eV": 0.99, "gap_type": "indirect", "valence_top_at": "zone-boundary point k = (0, 0.5, 1)", "conduction_bottom_at": "zone-boundary point k = (0.5, 0, 0.5)", "least_direct_gap_eV": 1.93, "least_direct_gap_at": "near k = (0.51, −0.13, 0.83)", "band_gap_with_spin_orbit_eV": 0.97, "least_direct_gap_with_spin_orbit_eV": 1.91}, "structure": {"cell": {"a": 7.8, "c": 18.553}, "sites": [["Rb", "6c", 0, 0, 0.2499], ["Hg", "3a", 0, 0, 0], ["Ge", "3b", 0, 0, 0.5], ["Br", "18f", 0.0041, 0.4465, 0.2495]], "relaxed_in": "r²SCAN+rVV10", "starting_structure": "a calculated one from the Alexandria database"}, "ground_state": {"method": "r²SCAN+rVV10", "program": "dft", "energy_above_hull_meV_per_atom": 31, "band_gap_eV": 0.57, "band_gap_with_spin_orbit_eV": 0.55, "magnetic_order": "none"}, "notes_on_the_results": {"notes": ["The remaining notes are on the crystal's structure and ground state.", "The crystal's relaxation began in space group R3 with 10 atoms in the primitive cell, and ended within 0.03 Å of the higher symmetry of space group R-3."]}, "run_times": {"this_property": ["HSE06 single point with band energies, 2 runs (10 atoms, bands at 2 k-points): 21 s (16 k-points) and 91 s (4×4×4 k-mesh) on 16 vCPUs (Intel Xeon).", "HSE06+SOC single point with band energies (10 atoms, 16 k-points, bands at 2 k-points): 3.4 min on 16 vCPUs (Intel Xeon).", "Together these used 84 vCPU-minutes."]}}